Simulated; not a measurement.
{"series": "XPS lines: the passivants of one O vacancy (at O207, a vacancy of O) in a stack of amorphous SiO₂ on amorphous InGaZnO₄, by the passivant", "what_changes": "the passivant. The atom with the hole differs too, as each member says", "about": "These values are gathered from the members' own records, and the series may have further members that aren't given here. A pair of members is compared in the methods that have both. The methods disagree on it if two put it in opposite orders, each by more than any stated margin, and it's otherwise too close to tell if one is within that margin. Signs are counted likewise. A percentage is null where the mean size is within the margin. Agreement between methods doesn't show that they're right.", "quantities": [{"quantity": "the change that the defect makes in an atom's In 3d binding energy, in eV, with the defect in charge +1", "methods_and_checks": ["XPS binding energies by ΔSCF in VASP 6.6.1, with plane waves to 420 eV and PAW potentials, in the screened hybrid HSE06, the meta-GGA r²SCAN and the GGA PBEsol, each self-consistent. A binding energy is the total energy with one core electron taken from one atom, less the ground state's, with the atoms held. The valence electrons relax about the hole. The hole is spherical and has no spin, and the other core electrons are frozen, so there are no multiplets, spin–orbit splittings, satellites or widths. The structures were relaxed beforehand in our DFT code's HSE06. The runs have the one k-point (¼, ¼, ¼). The electron leaves the cell, and the hole's periodic images are removed by this study's own solution of Komsa and Pasquarello's model, with the layers' calculated optical permittivities. That leaves a lone hole at its nearest interface, with the thick layer on each side going on for ever, and with any layer of under 8.5 Å between them as it is. No layer has free carriers. The defect has the lowest form that a search found near its site, from starts that were built by rule or proposed by learned potentials. It's named as it was built, and its bonds show what it became. Only a few of the added and near atoms have a hole. Most near ones were picked for a bond to an added atom or for the largest change of their potential in our DFT code, so they aren't typical. Each charge has the spin that a search for lower electronic states found in our DFT code, and keeps it with the hole. Of the charges that stayed at the defect, those given are up to three that HSE06 has lowest as the Fermi level crosses the upper half of the gap of amorphous InGaZnO₄, with the one at its top, and the neutral one of a bare O vacancy. None under −4 was tried, and those over +4 only for some impurities and added protons. The defect's own images are removed by that model too, with static permittivities, and its cell is lined up with the clean stack at the far atoms. Each binding energy is calculated as a difference from the same line in a gas. A shift uses no measured value. The valence edge of amorphous InGaZnO₄ is its bulk's, at the layer's middle in the clean stack, in each functional's own bands, and a crystal's includes spin–orbit coupling. Its distance from this cell's last filled level is our DFT code's, with r²SCAN's for PBEsol. A measurement from the Fermi level is higher by that level's height over the edge. Against measurements, this study's HSE06 values (r²SCAN's at metals) were off on average by 0.32 eV (28.4%) in 55 shifts of atoms at interfaces or defects (with the right sign in 50 of the 51 of 0.3 eV or more), 0.33 eV (12.1%) in 16 shifts between layers (with the right sign in 16 of the 16 of 0.3 eV or more) and 0.42 eV (42% of a typical shift of 1 eV) in 38 lines counted from another element's or from a metal's Fermi level. Our marks are 25% with nine right signs in ten for each of the first two groups, and 0.5 eV for the third. By those, the first misses. Without GeO₂'s values, whose miss led us to change Ge's PAW file, the first group was 0.29 eV (26.6%) off, and the first misses. 49 more measured values have no calculated one. A measured peak's assignment to a bonding is itself often inferred, and some were measured on another shell, as Ga's and Ge's 3d. Of the shifts in the first two groups, In's 2 were 0.20 eV (41%) off, too small. As a test of the frozen core, HSE06's shifts between gas molecules were set against all-electron ΔSCF in PySCF: In 3d was, in one shift, within 0.01 eV (1%). Each value is one atom's, in one small model, and atoms of one bonding differ by a few tenths of an eV in a glass. The core is frozen but for the hole."], "members": [{"member": "a vacancy of O, with H (built at O207), 0.4 Å into the amorphous SiO₂ from interface 1: In28, 2.9 Å from the defect's centre, with bonds to five O", "HSE06": 0.62, "r²SCAN": 0.59, "PBEsol": 0.55}, {"member": "a vacancy of O, with N (built at O207), 0.3 Å into the amorphous InGaZnO₄ from interface 1: In28, bonded to the added N, with bonds to four O and one N", "note": "With the defect in charge +1, 9 bonds beyond the defect's own atoms have formed or broken, so the changes include a rearrangement of the stack.", "HSE06": 0.24, "r²SCAN": 0.21, "PBEsol": 0.18}], "agreement": {"margin": 0.1, "all methods": {"on_each_member's_sign": {"agree": 2, "disagree": 0}, "on_each_pair's_order": {"agree": 1, "disagree": 0}}, "r²SCAN against HSE06": {"on_each_member's_sign": {"agree": 2, "disagree": 0}, "on_each_pair's_order": {"agree": 1, "disagree": 0}, "mean_difference": -0.03, "mean_absolute_difference_as_percent_of_the_mean_size": 7.0, "mean_absolute_difference_in_changes_between_members_as_percent_of_their_mean_size": 0.0}, "PBEsol against HSE06": {"on_each_member's_sign": {"agree": 2, "disagree": 0}, "on_each_pair's_order": {"agree": 1, "disagree": 0}, "mean_difference": -0.065, "mean_absolute_difference_as_percent_of_the_mean_size": 15.1, "mean_absolute_difference_in_changes_between_members_as_percent_of_their_mean_size": 2.6}}}, {"quantity": "the change that the defect makes in an atom's O 1s binding energy, in eV, with the defect in charge +1", "methods_and_checks": ["XPS binding energies by ΔSCF in VASP 6.6.1, with plane waves to 420 eV and PAW potentials, in the screened hybrid HSE06, the meta-GGA r²SCAN and the GGA PBEsol, each self-consistent. A binding energy is the total energy with one core electron taken from one atom, less the ground state's, with the atoms held. The valence electrons relax about the hole. The hole is spherical and has no spin, and the other core electrons are frozen, so there are no multiplets, spin–orbit splittings, satellites or widths. The structures were relaxed beforehand in our DFT code's HSE06. The runs have the one k-point (¼, ¼, ¼). The electron leaves the cell, and the hole's periodic images are removed by this study's own solution of Komsa and Pasquarello's model, with the layers' calculated optical permittivities. That leaves a lone hole at its nearest interface, with the thick layer on each side going on for ever, and with any layer of under 8.5 Å between them as it is. No layer has free carriers. The defect has the lowest form that a search found near its site, from starts that were built by rule or proposed by learned potentials. It's named as it was built, and its bonds show what it became. Only a few of the added and near atoms have a hole. Most near ones were picked for a bond to an added atom or for the largest change of their potential in our DFT code, so they aren't typical. Each charge has the spin that a search for lower electronic states found in our DFT code, and keeps it with the hole. Of the charges that stayed at the defect, those given are up to three that HSE06 has lowest as the Fermi level crosses the upper half of the gap of amorphous InGaZnO₄, with the one at its top, and the neutral one of a bare O vacancy. None under −4 was tried, and those over +4 only for some impurities and added protons. The defect's own images are removed by that model too, with static permittivities, and its cell is lined up with the clean stack at the far atoms. Each binding energy is calculated as a difference from the same line in a gas, and put on an absolute scale by the measured O 1s at 539.9 eV in H₂O (as given in Huang, J. Chem. Theory Comput., 20, 7990, 2024). A shift uses no measured value. The valence edge of amorphous InGaZnO₄ is its bulk's, at the layer's middle in the clean stack, in each functional's own bands, and a crystal's includes spin–orbit coupling. Its distance from this cell's last filled level is our DFT code's, with r²SCAN's for PBEsol. A measurement from the Fermi level is higher by that level's height over the edge. Against measurements, this study's HSE06 values (r²SCAN's at metals) were off on average by 0.32 eV (28.4%) in 55 shifts of atoms at interfaces or defects (with the right sign in 50 of the 51 of 0.3 eV or more), 0.33 eV (12.1%) in 16 shifts between layers (with the right sign in 16 of the 16 of 0.3 eV or more) and 0.42 eV (42% of a typical shift of 1 eV) in 38 lines counted from another element's or from a metal's Fermi level. Our marks are 25% with nine right signs in ten for each of the first two groups, and 0.5 eV for the third. By those, the first misses. Without GeO₂'s values, whose miss led us to change Ge's PAW file, the first group was 0.29 eV (26.6%) off, and the first misses. 49 more measured values have no calculated one. A measured peak's assignment to a bonding is itself often inferred, and some were measured on another shell, as Ga's and Ge's 3d. Of the shifts in the first two groups, O's 12 were 0.50 eV (32.1%) off. As a test of the frozen core, HSE06's shifts between gas molecules were set against all-electron ΔSCF in PySCF: O 1s was, on average over 15 shifts, 0.02 eV (1%) off. Each value is one atom's, in one small model, and atoms of one bonding differ by a few tenths of an eV in a glass. The core is frozen but for the hole."], "members": [{"member": "a vacancy of O, with H (built at O207), 0.4 Å into the amorphous SiO₂ from interface 1: O196, 2.8 Å from the defect's centre, with bonds to two In and one Ga", "HSE06": 0.54, "r²SCAN": 0.52, "PBEsol": 0.48}, {"member": "a vacancy of O, with N (built at O207), 0.3 Å into the amorphous InGaZnO₄ from interface 1: O83, bonded to the added N, with bonds to one Ga, one In and one N", "note": "With the defect in charge +1, 9 bonds beyond the defect's own atoms have formed or broken, so the changes include a rearrangement of the stack.", "HSE06": 1.91, "r²SCAN": 1.85, "PBEsol": 1.8}], "agreement": {"margin": 0.1, "all methods": {"on_each_member's_sign": {"agree": 2, "disagree": 0}, "on_each_pair's_order": {"agree": 1, "disagree": 0}}, "r²SCAN against HSE06": {"on_each_member's_sign": {"agree": 2, "disagree": 0}, "on_each_pair's_order": {"agree": 1, "disagree": 0}, "mean_difference": -0.04, "mean_absolute_difference_as_percent_of_the_mean_size": 3.3, "mean_absolute_difference_in_changes_between_members_as_percent_of_their_mean_size": 2.9}, "PBEsol against HSE06": {"on_each_member's_sign": {"agree": 2, "disagree": 0}, "on_each_pair's_order": {"agree": 1, "disagree": 0}, "mean_difference": -0.085, "mean_absolute_difference_as_percent_of_the_mean_size": 6.9, "mean_absolute_difference_in_changes_between_members_as_percent_of_their_mean_size": 3.6}}}, {"quantity": "the change that the defect makes in an atom's Zn 2p binding energy, in eV, with the defect in charge +1", "methods_and_checks": ["XPS binding energies by ΔSCF in VASP 6.6.1, with plane waves to 420 eV and PAW potentials, in the screened hybrid HSE06, the meta-GGA r²SCAN and the GGA PBEsol, each self-consistent. A binding energy is the total energy with one core electron taken from one atom, less the ground state's, with the atoms held. The valence electrons relax about the hole. The hole is spherical and has no spin, and the other core electrons are frozen, so there are no multiplets, spin–orbit splittings, satellites or widths. The structures were relaxed beforehand in our DFT code's HSE06. The runs have the one k-point (¼, ¼, ¼). The electron leaves the cell, and the hole's periodic images are removed by this study's own solution of Komsa and Pasquarello's model, with the layers' calculated optical permittivities. That leaves a lone hole at its nearest interface, with the thick layer on each side going on for ever, and with any layer of under 8.5 Å between them as it is. No layer has free carriers. The defect has the lowest form that a search found near its site, from starts that were built by rule or proposed by learned potentials. It's named as it was built, and its bonds show what it became. Only a few of the added and near atoms have a hole. Most near ones were picked for a bond to an added atom or for the largest change of their potential in our DFT code, so they aren't typical. Each charge has the spin that a search for lower electronic states found in our DFT code, and keeps it with the hole. Of the charges that stayed at the defect, those given are up to three that HSE06 has lowest as the Fermi level crosses the upper half of the gap of amorphous InGaZnO₄, with the one at its top, and the neutral one of a bare O vacancy. None under −4 was tried, and those over +4 only for some impurities and added protons. The defect's own images are removed by that model too, with static permittivities, and its cell is lined up with the clean stack at the far atoms. Each binding energy is calculated as a difference from the same line in a gas, and put on an absolute scale by the measured Zn 2p₃/₂ at 1029.1 eV in Zn (as given in J. Chem. Phys., 68, 696, 1978). A shift uses no measured value. The valence edge of amorphous InGaZnO₄ is its bulk's, at the layer's middle in the clean stack, in each functional's own bands, and a crystal's includes spin–orbit coupling. Its distance from this cell's last filled level is our DFT code's, with r²SCAN's for PBEsol. A measurement from the Fermi level is higher by that level's height over the edge. Against measurements, this study's HSE06 values (r²SCAN's at metals) were off on average by 0.32 eV (28.4%) in 55 shifts of atoms at interfaces or defects (with the right sign in 50 of the 51 of 0.3 eV or more), 0.33 eV (12.1%) in 16 shifts between layers (with the right sign in 16 of the 16 of 0.3 eV or more) and 0.42 eV (42% of a typical shift of 1 eV) in 38 lines counted from another element's or from a metal's Fermi level. Our marks are 25% with nine right signs in ten for each of the first two groups, and 0.5 eV for the third. By those, the first misses. Without GeO₂'s values, whose miss led us to change Ge's PAW file, the first group was 0.29 eV (26.6%) off, and the first misses. 49 more measured values have no calculated one. A measured peak's assignment to a bonding is itself often inferred, and some were measured on another shell, as Ga's and Ge's 3d. As a test of the frozen core, HSE06's shifts between gas molecules were set against all-electron ΔSCF in PySCF: Zn 2p was, on average over 2 shifts, 0.07 eV (5%) too small. Each value is one atom's, in one small model, and atoms of one bonding differ by a few tenths of an eV in a glass. The core is frozen but for the hole."], "members": [{"member": "a vacancy of O, with H (built at O207), 0.4 Å into the amorphous SiO₂ from interface 1: Zn53, bonded to the added H, with bonds to three O and one H", "HSE06": 0.79, "r²SCAN": 0.75, "PBEsol": 0.68}, {"member": "a vacancy of O, with N (built at O207), 0.3 Å into the amorphous InGaZnO₄ from interface 1: Zn53, bonded to the added N, with bonds to three O and one N", "note": "With the defect in charge +1, 9 bonds beyond the defect's own atoms have formed or broken, so the changes include a rearrangement of the stack.", "HSE06": 0.47, "r²SCAN": 0.45, "PBEsol": 0.47}], "agreement": {"margin": 0.1, "all methods": {"on_each_member's_sign": {"agree": 2, "disagree": 0}, "on_each_pair's_order": {"agree": 1, "disagree": 0}}, "r²SCAN against HSE06": {"on_each_member's_sign": {"agree": 2, "disagree": 0}, "on_each_pair's_order": {"agree": 1, "disagree": 0}, "mean_difference": -0.03, "mean_absolute_difference_as_percent_of_the_mean_size": 4.8, "mean_absolute_difference_in_changes_between_members_as_percent_of_their_mean_size": 6.3}, "PBEsol against HSE06": {"on_each_member's_sign": {"agree": 2, "disagree": 0}, "on_each_pair's_order": {"agree": 1, "disagree": 0}, "mean_difference": -0.055, "mean_absolute_difference_as_percent_of_the_mean_size": 8.7, "mean_absolute_difference_in_changes_between_members_as_percent_of_their_mean_size": 34.4}}}]}